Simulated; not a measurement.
{"defect": "a dangling bond on Si, backed by three Si (a centre of the Pb family)", "passivant": "CH₃", "place": "0.9 Å into the Si from interface 1, Si(001) under SiO₂", "stack": "SiO₂ on Si(001) (model 3)", "series": ["one dangling bond's passivants (at H106, a dangling bond on Si, backed by three Si (a centre of the Pb family)) in a stack of SiO₂ on Si(001) (model 3), by the passivant", "CH₃, at the dangling bond that H106 leaves in a stack of SiO₂ on Si(001) (model 3), and in stacks of the same bonding, by the channel's share of Ge"], "model": "The clean cell has 208 atoms and is 10.9 × 10.9 Å in the plane. It repeats 18 Å of Si and 12 Å of amorphous SiO₂, with no vacuum. In the plane the Si has r²SCAN's lattice constant (a = 5.444 Å). The film is one small, fully bonded network of about 2.2 g/cm³, which stands in for the glass. The channel's atoms with one, two and three bonds to O number 2, 5 and 2 at interface 1, and 2, 5 and 0 at interface 2. The cell is one of 48 networks that were annealed by switching bonds under a model of springs, with six H atoms on chosen sorts of site. The learned potential PET-MAD relaxed the lowest, and r²SCAN chose among eight for a low energy, a clean gap, a small field in the channel and a usual density. The cell was aged until 47 anneals and pushes with PET-MAD proposed nothing that r²SCAN put 0.01 eV lower. r²SCAN then relaxed its atoms and its period. A real interface has many local structures, and this is only one. The disorder of so small a cell leaves a built-in field of about 0.5 V/nm in the film, in HSE06, which shifts its levels with depth.", "method": "Plane-wave PAW DFT in our DFT code, with waves that fade out about a cutoff of 510 eV and end at 561, the one k-point (¼, ¼, ¼) and 0.01 eV of Gaussian smearing. The meta-GGA r²SCAN and the screened hybrid HSE06 each relaxed all the atoms, at a fixed lattice. The learned potential PET-MAD, which knows no charge, relaxed 10 starts of the bare defect and 70 with the passivant, and proposed their forms. Rough neutral single points, and then the relaxed states' orbitals, suggested which charges could be stable with the Fermi level between about -1.6 and 2.7 eV on HSE06's scale below. No charge past ±4 was tried, nor past ±2 in a cell that differs from the clean one only by an O atom or an added H. r²SCAN relaxed the likeliest forms, and any that were built by rule, with the charge +1, 0 or −1 when bare and 0 with the passivant. In each charge that the passivated one held, it also relaxed any new form among the lowest two that another learned potential found from those forms and 32 or more distortions. For the passivated defect that search had two rounds, whose starts and forms are counted together, repeats included. The second had more and other distortions, and handed up to twice as many forms to r²SCAN. HSE06 relaxed the lowest of them, and further starts. Each charge's lowest state was then solved again with a free spin and a search for lower electronic states. A charge counts only if it stays at the defect, and its periodic images are removed by this study's own solution of Komsa and Pasquarello's model for layered dielectrics. The single points are only of the charges that HSE06 holds. So small a cell can't show a shallow level. A layer's band edges are calculated apart, in the same functional on a k-mesh, and lined up by the potential at its inner atoms. They are the bulk material's, and lack a thin layer's confinement, though a monolayer's are those of the lone sheet. A crystal's have r²SCAN's shift from spin–orbit coupling, which nothing else has, and a glass's lie in the tails of its bands. No energy has vibrations or temperature.", "known_errors": "Against 10 measured activation energies of H₂'s reaction with dangling bonds and of the H's loss, with zero-point terms, HSE06 was 0.35 eV off on average (16% of their size). That missed our marks, but beat predicting no change between like cases. The others' mean misses were: HISS 0.36 eV (17%), r²SCAN 0.39 eV (18%). At the Si and Ge of a channel, its barriers counted from H₂ in the gas were on average 0.33 eV too low (21%), and its energies to free an H atom 0.48 eV too high (18%). Some of the measured barriers count from H₂ dissolved in the oxide, which could move that first error by 0.1 eV (6%) either way. Those are all in Si, SiGe, SiC or SiO₂, and no other material's, passivant's or step's energy was checked. r²SCAN's anharmonic X–H stretches were on average 2.6% from 12 measured ones, some of them on free surfaces. That failed our check, as it did no better between like cases than predicting no change. Against 10 measured levels of dangling bonds at Si and SiC under SiO₂, HSE06 was 0.58 eV off on average (28% of the gap). That failed our check, as it did no better between like cases than predicting no change. On Si its +1/0 levels were on average 0.31 eV too low (28%), and its 0/−1 levels 0.13 eV too high (12%). On SiC those of a C adatom over a second-layer C, which may not be the measured centre, were 2.01 eV too high (62%). Against 46 measured levels of main-group defects in bulk crystals, placed in the middle of such stacks' channels, HSE06 gave a value for 43, and was 0.13 eV off on average (7% of the gap). That missed our marks, but beat predicting no change between like cases. Against 24 measured levels of transition metals placed likewise, HSE06 was 0.18 eV off on average (13% of the gap). That passed our check. Against 9 measured levels in insulators, which are less surely assigned, HSE06 gave a value for 7, and was 0.54 eV off on average (8% of the insulator's calculated gap), mostly too low. That missed our marks, but beat predicting no change between like cases. Against 36 measured valence offsets at insulators, HSE06 was 0.73 eV off on average (36% of their size), mostly too low. That missed our marks, but beat predicting no change between like cases. HSE06's isotropic hyperfine couplings were a median of 22% from 9 measured ones. That missed our marks, but beat predicting no change between like cases. This stack's HSE06 barrier for holes from Si into amorphous SiO₂, as a mean over its interfaces, is 0.69 eV (15%) under the median of 4 laboratories' measurements. This stack's HSE06 barrier for electrons from the valence edge of Si into amorphous SiO₂, as a mean over its interfaces, is 0.55 eV (13%) under the median of 2 laboratories' measurements. A 4×4 k-mesh moved r²SCAN's formation energies of seven defects by up to 0.03 eV (about 1%) in a stack on Si that is 12 Å wide, and a Si vacancy's by 0.18 eV (about 5%) in one of 11 Å. The search for forms had one round unless the method says two, and it can miss a lower one, above all in a glass. After one round, a harder search put some charge over 0.1 eV lower in r²SCAN in 18 of 70 random defects, by 0.55 eV on average (19% of those formation energies) and up to 1.3. After two, a third round did so in 8 of 50 others, by 0.47 eV on average (23% of those formation energies) and up to 1.0. A state with fewer than two unpaired electrons had our DFT code's light search for lower electronic states, and its standard one lowered none of 180 such states. In 139 defects, VASP's r²SCAN levels on the same structures differed by 0.02 eV on average (0.8% of the first layer's HSE06 gap). In 73 cases drawn at random, a wider search from another seed found a passivated form over 0.1 eV lower in r²SCAN for 21, by up to 3.44 eV (74% of its binding energy). In 69 cases, VASP's r²SCAN binding energy on the same structures differed by 0.03 eV on average (0.5%).", "notes": ["The stack was built round an H atom at this site, so a larger passivant may have less room than one that was there as the insulator grew.", "In each charge the search preferred forms in which the passivant stays as a cap on that atom. One with other bonds can be lower.", "Bare: At a level outside the gap of Si, one of the two charges would in time give its carrier to those bands. It stays at the defect here, since this thin cell's gap is wider or its own atoms hold it.", "With the passivant: No other charge was run, as no form had an orbital at the defect that could take one in that range. This cell can't show a shallow level.", "With the passivant: The defect may have further levels in its own layer's wider gap, since a charge whose orbital lies in the bands of Si can't be kept on it here.", "With the passivant: In charge 0 it lies 0.3 Å into the amorphous SiO₂ from interface 1, Si(001) under SiO₂."], "conventions": "Edges, levels and orbitals count from each functional's own valence edge of Si, where that layer comes nearest to the bare defect. A built-in field makes that edge vary with depth, which moves any energy that changes the charge. A binding energy is what it takes to remove the passivant, and a reaction energy is negative where passivation gives energy off. A solid element has its r²SCAN structure, a dense k-mesh, and no spin unless it's Cr, Mn, Fe, Co or Ni. An energy at an edge or at mid-gap has the Fermi level there in Si, and each defect in its lowest held charge. Atoms keep their numbers in the clean stack, added ones follow those, and z runs across the layers. Each near atom is at its periodic image nearest the defect, so a bond may cross the cell's edge. An IAO charge is an atom's charge in our DFT code's intrinsic atomic orbitals.", "band_edges_eV": {"HSE06": {"Si": {"valence": 0.0, "conduction": 1.13}, "amorphous SiO₂": {"valence": -3.42, "conduction": 4.05}}, "HISS": {"Si": {"valence": 0.0, "conduction": 1.41}, "amorphous SiO₂": {"valence": -3.92, "conduction": 4.62}}, "TASK": {"Si": {"valence": 0.0, "conduction": 1.0}, "amorphous SiO₂": {"valence": -3.24, "conduction": 5.26}}, "r²SCAN": {"Si": {"valence": 0.0, "conduction": 0.76}, "amorphous SiO₂": {"valence": -2.85, "conduction": 3.52}}, "G₀W₀ from HSE06, in the bulk crystal, on HSE06's scale, with no like correction to the defect's levels": {"known_error": "G₀W₀'s edges aren't shown to be better than the hybrids'. It has no vertex terms or vibrations, its gap of Si is 1.41 eV, or 26% over the 1.12 measured at room temperature, and a start from r²SCAN made seven crystals' gaps 6 to 15% narrower.", "Si": {"valence": -0.55, "conduction": 0.86}}}, "binding_energy_eV": {"against a free CH₃ radical": {"with both in charge 0": {"HSE06": 2.94, "HISS": 2.98, "r²SCAN": 2.94}, "at the valence edge": {"HSE06": 2.94, "HISS": 2.9, "r²SCAN": 2.94}, "at mid-gap": {"HSE06": 2.94, "HISS": 2.98, "r²SCAN": 2.94}, "at the conduction edge": {"HSE06": 2.66, "HISS": 2.77, "r²SCAN": 2.77}}}, "reaction_energy_at_mid-gap_eV": {"exchanging atoms with graphite and H₂ molecules": {"HSE06": -1.83, "HISS": -1.99, "r²SCAN": -1.84}, "from CH₄, giving off 1/2 H₂": {"HSE06": -0.46, "HISS": -0.53, "r²SCAN": -0.6}}, "effect on the gap of Si": {"bare, it has a deep level in the gap; with the passivant, it is neutral across the gap": ["HSE06", "HISS", "r²SCAN"]}, "lowest_held_charges_as_the_Fermi_level_rises_through_that_gap": {"bare": {"HSE06": ["0", "−1"], "HISS": ["+1", "0", "−1"], "TASK": ["0", "−1"], "r²SCAN": ["0", "−1"]}, "passivated": {"HSE06": ["0"], "HISS": ["0"], "r²SCAN": ["0"]}}, "charge_transition_levels_eV": {"bare": {"+1/0": {"HSE06": -0.01, "HISS": 0.08, "TASK": -0.31, "r²SCAN": -0.15}, "0/−1": {"HSE06": 0.85, "HISS": 1.19, "TASK": 0.57, "r²SCAN": 0.59}}, "passivated": "No deep level was found."}, "agreement_of_the_functionals": {"spread_of_the_binding_energy_at_mid-gap": "0.04 eV, or 1% of HSE06's binding energy", "all_give_the_reaction_with_the_elements_one_sign": true, "all_give_one_effect_on_the_gap": true}, "bare_at_mid-gap_in_HSE06": [{"charge": "0", "net_spin_moment_mu_B": 1, "atoms": [{"atom": "Si100", "bonds_angstrom": {"Si105": 2.3, "Si92": 2.311, "Si93": 2.343}, "bond_angles_degrees": [102.0, 113.5, 113.9], "iao_charge": -0.08, "iao_charge_in_the_clean_stack": 0.04}], "largest_move_of_a_host_atom_angstrom": {"within 5 Å": 0.04, "beyond": 0.02}, "hirshfeld_spins": {"Si100": 0.57}, "hyperfine_couplings_MHz": [{"atom": "Si100", "isotope": "Si-29", "isotropic": -283.9, "principal_values": [-422.6, -215.1, -214.2]}, {"atom": "Si103", "isotope": "Si-29", "isotropic": -29.8, "principal_values": [-42.0, -24.3, -23.2]}, {"atom": "Si84", "isotope": "Si-29", "isotropic": -27.3, "principal_values": [-38.1, -22.2, -21.5]}, {"atom": "Si105", "isotope": "Si-29", "isotropic": 20.3, "principal_values": [10.5, 24.2, 26.2]}], "localised_orbitals": [{"eV": 1.25, "spin": "down", "filling": 0.0, "share_on_the_near_atoms": 0.77, "largest_shares": {"Si100": 0.42}}], "included_correction_for_periodic_images_eV": 0.0}], "passivated_in_HSE06": [{"charge": "0", "net_spin_moment_mu_B": 0, "atoms": [{"atom": "C209", "bonds_angstrom": {"H210": 1.084, "H211": 1.087, "H212": 1.09, "Si100": 1.882}, "bond_angles_degrees": [107.1, 107.9, 108.8, 109.4, 110.6, 112.8], "iao_charge": -0.76}, {"atom": "H210", "bonds_angstrom": {"C209": 1.084}, "iao_charge": 0.18}, {"atom": "H211", "bonds_angstrom": {"C209": 1.087}, "iao_charge": 0.2}, {"atom": "H212", "bonds_angstrom": {"C209": 1.09}, "iao_charge": 0.18}, {"atom": "Si100", "bonds_angstrom": {"C209": 1.882, "Si105": 2.295, "Si92": 2.326, "Si93": 2.374}, "bond_angles_degrees": [100.8, 101.6, 109.5, 112.2, 114.3, 117.8], "iao_charge": 0.25, "iao_charge_in_the_clean_stack": 0.04}], "new_bonds_angstrom": {"Si100–C209": 1.88, "C209–H210": 1.08, "C209–H211": 1.09, "C209–H212": 1.09}, "largest_move_of_a_host_atom_angstrom": {"within 5 Å": 0.1, "beyond": 0.07}, "included_correction_for_periodic_images_eV": 0.0, "near_atoms_angstrom": {"C209": [-0.08, 0.08, 0.09], "H212": [-0.02, -0.41, 1.06], "H210": [-1.12, 0.01, -0.23], "H211": [0.17, 1.13, 0.22], "Si100": [1.05, -0.8, -1.13], "Si105": [2.49, -1.9, 0.28], "O107": [-1.97, 1.45, -2.0], "O174": [3.04, -0.59, 1.14], "O197": [-2.75, 1.83, 0.45], "O108": [-0.69, 3.17, -0.86], "Si92": [-0.13, -2.2, -2.57], "O172": [1.71, 1.28, 2.66], "O192": [-2.3, 0.42, 2.61], "Si97": [-2.21, 2.58, -0.87], "Si93": [2.57, 0.51, -2.39], "O190": [-1.9, -3.17, 0.08], "O200": [1.87, -2.9, 1.44], "Si135": [2.69, 0.0, 2.62], "Si138": [-2.98, 1.78, 2.05], "Si89": [-2.99, 0.39, -2.72], "O206": [1.95, -1.19, 3.43], "O196": [-3.88, -1.4, 0.11], "Si90": [0.04, 3.5, -2.35], "Si117": [1.63, -2.74, 3.04], "Si104": [-4.47, -0.62, -1.21]}}], "hydrogen's_vibrations_in_r²SCAN": {"charge": "0", "stretches_with_only_that_bond's_atoms_moving_per_cm": [{"bond": "C209–H212", "length_angstrom": 1.092, "with_H": {"harmonic": 3073, "anharmonic_fundamental": 2954}, "with_D": {"harmonic": 2256, "anharmonic_fundamental": 2192}}]}, "run_times": ["r²SCAN relaxation in our DFT code, 4 runs (207 to 208 atoms): 37 to 98 s each on 16 vCPUs (AMD EPYC).", "search of the defect's forms with the learned potential PET-MAD, 3 runs (207 to 211 atoms): 245 to 403 s each on 16 vCPUs (AMD EPYC).", "r²SCAN single point with a search for lower states in our DFT code, 4 runs (207 to 208 atoms): 67 to 292 s each on 16 vCPUs (AMD EPYC).", "r²SCAN rough single points on the proposed forms in our DFT code, 3 runs (207 to 211 atoms): 13 to 91 s each on 16 vCPUs (AMD EPYC, Intel Xeon 6975P-C).", "HSE06 relaxation in our DFT code (208 atoms): 17 s on one H200.", "HSE06 single point with a search for lower states in our DFT code, 4 runs (207 to 208 atoms): 24 to 36 s each on one H200.", "HSE06 relaxation in our DFT code, 3 runs (207 atoms): 138 to 348 s each on 16 vCPUs (AMD EPYC).", "HISS single point with a search for lower states in our DFT code, 4 runs (207 to 208 atoms): 42 to 53 s each on one H200.", "TASK single point with a search for lower states in our DFT code, 4 runs (207 to 208 atoms): 72 to 153 s each on 16 vCPUs (AMD EPYC).", "r²SCAN relaxation in our DFT code, 6 runs (211 atoms): 10 to 13 s each on one H100.", "relaxations with a learned potential, and not DFT, 2 runs (211 atoms): 9 to 21 s each on one shared H100.", "r²SCAN single point with a search for lower states in our DFT code (211 atoms): 10 s on one H100.", "HSE06 relaxation in our DFT code (211 atoms): 13 s on one H100.", "HSE06 single point with a search for lower states in our DFT code (211 atoms): 27 s on one H100.", "HISS single point with a search for lower states in our DFT code (211 atoms): 41 s on one H100.", "r²SCAN displacements of hydrogen in our DFT code (211 atoms): 276 s on 16 vCPUs (Intel Xeon 6975P-C)."]}